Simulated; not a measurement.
{"formula": "Sr4Se3S", "space_group": "P4/mmm", "property": "point defect", "of": {"defect": "interstitial H"}, "method": {"name": "r²SCAN+rVV10 supercell at one k-point, searched from several starting structures in PBEsol, corrected for its size, and set against HSE06's band edges", "program": "VASP 6.6.1, with our DFT code for the band edges and the permittivity, and pydefect 0.10.1 for the correction", "known_error": "Hydrogen's levels were 0.07 eV from measured ones on average in eight semiconductors, though in wide gaps it came out deep where a shallow state is also seen; formation energies were 0.5 eV off for Schottky and Frenkel pairs, nearly all in halides, and a like calculation of neutral oxygen vacancies was 0.8 eV off."}, "notes": ["Charges from +1 to −1 were calculated, in a supercell of 48 atoms whose images lie 9.8 Å apart. There, at one mean-value k-point, away from Γ, VASP relaxed eleven defect structures with PBEsol, and then, with r²SCAN+rVV10, the best at each charge that the defect held. A relaxation stops, often at its first step in the second functional, once it is predicted to gain under 4 meV more in the first or 8 meV in the second, and that gain is counted. One that runs out of steps may have up to 50 meV left. The size correction (after Kumagai and Oba) uses a static permittivity of 10.3 to 10.5 by axis.", "H₂ is taken as no richer than at 1000 K and 1 bar, and all else is at 0 K. Steam and hydrogen's other gaseous compounds are counted only as solids at 0 K, so in a crystal that hydrogen reduces easily the true formation energy is higher.", "Only its likeliest places were calculated, so a lower one may have been missed. Only the nearest neighbours are listed, so longer bonds may be left out. HSE06 often makes so wide a gap too narrow, by a few tenths of an eV or, in the widest, by over 2 eV, so levels may lie further from one edge or both than is given, and one just inside the true gap may be missed. The edges' error also passes into the formation energies of charged states, and of those with a shallow or localised carrier.", "The remaining notes are on the crystal's structure and ground state.", "The gap in r²SCAN+rVV10 is typically 20 to 30% too narrow, by our tests."], "caution": "Some of these results are doubtful; see the notes after them.", "values": {"host_band_gap_eV": 3.1, "stable_charges": [1, -1], "transition_levels": [{"charges": "+1/-1", "above_valence_band_eV": 1.83, "below_conduction_band_eV": 1.27}], "formation_energy_with_fermi_level_at_valence_band_top_eV": {"+1": 0.18, "-1": 3.84}, "formation_energy_with_fermi_level_in_mid_gap_eV": 1.73, "growth_for_these_energies": {"favours_the_defect": "most", "chemical_potentials_from_elements_at_0_K_eV": {"H": -0.71}, "in_equilibrium_with": ["H₂ gas at 1000 K and 1 bar"]}}, "structure": {"cell": {"a": 4.377, "c": 12.371}, "sites": [["Sr", "1a", 0, 0, 0], ["Sr", "1b", 0, 0, 0.5], ["Sr", "2h", 0.5, 0.5, 0.2549], ["Se", "1c", 0.5, 0.5, 0], ["Se", "2g", 0, 0, 0.2516], ["S", "1d", 0.5, 0.5, 0.5]], "relaxed_in": "r²SCAN+rVV10", "starting_structure": "a calculated one from the Open Quantum Materials Database"}, "ground_state": {"method": "r²SCAN+rVV10", "program": "our DFT code", "energy_above_hull_meV_per_atom": 8, "magnetic_order": "none"}, "notes_on_the_results": {"notes": ["Aligned by the mean electrostatic potential, HSE06's valence-band top lies 0.33 eV below r²SCAN+rVV10's, and its conduction-band bottom 0.19 eV above r²SCAN+rVV10's, whose gap is 2.58 eV with the supercell's settings. Unless it is said below, a deep level stays put while those edges move, so its depth changes by that edge's shift.", "The level (+1/−1) takes more than one electron at once (negative U), and there the charge 0 lies 0.22 eV higher with its electron self-trapped (and its self-interaction taken out).", "At a charge of +1, it has 1 S at 1.36 Å. At a charge of −1, it has 4 Sr at 2.45 Å, 2 S at 2.88 Å and 2 Se at 2.90 Å.", "The following capture's numbers are only for information, and aren't settled, since one of its two states is never stable. At a charge of 0 the defect can capture a hole from the valence-band top, which frees 2.06 eV. The atoms then move, by 3.8 amu^½ Å in mass-weighted distance, and give 1.48 eV to phonons, so the emission peaks at 0.57 eV. Of that relaxation, 0.19 eV is the correction for the cell's size, mostly for the ions' polarisation beyond it. The motion and its forces are only those within the cell. By the forces that set off that motion, the phonons' mean energy is 104 meV, and so the Huang–Rhys factor is 14. That makes the band 0.93 eV wide at half its height in the cold, and 0.94 eV at 300 K. The two states' parabolas cross 0.06 eV up, which is the classical barrier to capture without light. Any error in HSE06's gap passes into these energies. This capture is at the level (+1/0), 2.06 eV above the valence-band top and 1.05 eV below the conduction-band bottom. That isn't among the levels above, since the state at a charge of 0 misses being stable by 0.22 eV where it comes nearest. In that state the electron traps itself. 40% of its orbital is on one S, with 26% on one H nearby. The S's bond to H, of 1.36 Å, lengthens by 0.40 Å, and its 6 bonds to Sr, of 3.16 to 3.29 Å, shorten by between 0.03 and 0.17 Å.", "With the Fermi level at the valence-band top, the formation energy is 2.23 eV at a charge of 0. By these runs that charge is never stable.", "Another form of this crystal is 4 meV per atom lower, so this one may be unstable to a distortion that this supercell can't hold."]}, "run_times": {"this_property": ["Our DFT code, r²SCAN single point, 2 runs (8 atoms): 12 s (36 k-points) and 19 s (144 k-points) on 4 vCPUs (Intel Xeon).", "Our DFT code, r²SCAN single point with band energies, 3 runs (8 atoms): from 10 s (36 k-points, bands at 8 k-points) to 16 s (36 k-points, bands at 40 k-points) on 4 vCPUs (Intel Xeon), summing to 39 s.", "Our DFT code, HSE06 single point (8 atoms, 36 k-points): 24 s on 16 vCPUs (Intel Xeon).", "Our DFT code, r²SCAN DFPT Γ-point phonons, permittivity and Born charges with their ground state (8 atoms, 72 k-points, further k-points of its own for the field's response): 55 s on 16 vCPUs (Intel Xeon).", "pydefect, finite-size charge corrections, 15 runs: 2 to 4 s each on 4 vCPUs (Intel Xeon), summing to 32 s.", "Its runs, timed or not, include those on the perfect crystal, and any on an element, but not those behind its hull of competing phases."]}}